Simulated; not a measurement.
{"formula": "C18H10Cl2N4O4", "space_group": "P-1", "property": "band gap", "method": {"name": "HSE06, without phonons or spin–orbit coupling, but for the values that name the coupling", "program": "dft", "known_error": ""}, "notes": ["Coordinates of k are in the reciprocal axes of the conventional cell."], "values": {"band_gap_eV": 4.0, "gap_type": "indirect", "valence_top_at": "zone-boundary point k = (0.5, 0, −0.5)", "conduction_bottom_at": "zone-boundary point k = (0, 0, 0.5)", "least_direct_gap_eV": 4.42, "least_direct_gap_at": "zone-boundary point k = (0, 0, 0.5)", "band_gap_with_spin_orbit_eV": 4.0}, "structure": {"cell": {"a": 4.57, "b": 9.402, "c": 9.687, "alpha": 108.82, "beta": 92.23, "gamma": 94.17}, "sites": [["C", "2i", 0.0561, 0.1552, 0.3948], ["C", "2i", 0.0544, 0.1145, 0.7667], ["C", "2i", 0.1067, 0.6739, 0.1114], ["C", "2i", 0.0958, 0.9542, 0.7273], ["C", "2i", 0.1769, 0.2274, 0.7224], ["C", "2i", 0.1927, 0.6543, 0.6387], ["C", "2i", 0.3039, 0.9051, 0.8053], ["C", "2i", 0.3507, 0.7531, 0.7611], ["C", "2i", 0.3873, 0.2125, 0.6062], ["H", "2i", 0.2329, 0.6023, 0.0294], ["H", "2i", 0.2218, 0.5347, 0.6011], ["H", "2i", 0.4532, 0.3223, 0.5963], ["H", "2i", 0.4319, 0.9866, 0.8966], ["H", "2i", 0.4189, 0.8403, 0.3732], ["O", "2i", 0.1315, 0.8228, 0.1266], ["O", "2i", 0.2632, 0.1078, 0.4677], ["N", "2i", -0.0064, 0.7009, 0.562], ["N", "2i", 0.0715, 0.3622, 0.8024], ["Cl", "2i", 0.3878, 0.3114, 0.1449]], "relaxed_in": "r²SCAN+rVV10", "starting_structure": "a measured one from the Crystallography Open Database"}, "ground_state": {"method": "r²SCAN+rVV10", "program": "dft", "energy_above_hull_meV_per_atom": 360, "band_gap_eV": 3.15, "magnetic_order": "none"}, "notes_on_the_results": {"notes": ["Spin–orbit coupling doesn't change the gap in r²SCAN on this structure, and so is taken not to change HSE06's.", "The remaining notes are on the crystal's structure and ground state.", "Its volume ends 6% smaller than in the measured structure from which it began. The calculation leaves out thermal and zero-point expansion."]}, "run_times": {"this_property": ["HSE06 single point with band energies (38 atoms, 16 k-points, bands at 4 k-points): 76 s on 16 vCPUs (Intel Xeon).", "r²SCAN single point, 2 runs (38 atoms): 8 s (24 k-points) and 16 s (96 k-points) on 16 vCPUs (Intel Xeon).", "r²SCAN single point with band energies, 3 runs (38 atoms, 24 k-points): from 10 s (bands at 15 k-points) to 22 s (bands at 102 k-points) on 16 vCPUs (Intel Xeon), summing to 49 s.", "r²SCAN+SOC single point with band energies (38 atoms, 24 k-points, with a search for the band edges over many further k-points): 24 s on 16 vCPUs (Intel Xeon).", "Together these used 46 vCPU-minutes.", "Of these, the runs added for a study of the band edges with spin–orbit coupling (methods run: r²SCAN, r²SCAN+SOC) used 26 vCPU-minutes.", "A calculation may also rest on runs that weren't added for it."]}}